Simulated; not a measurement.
{"series": "Wet etching by NH₃, with 3 further water molecules: Si(SiH₃)–SiH₃, with H or OH on the centre", "what_changes": "the number of OH groups on the centre", "about": "These values are gathered from the members' own records, and the series may have further members that aren't given here. A pair of members is compared in the methods that have both. The methods disagree on it if two put it in opposite orders, each by more than any stated margin, and it's otherwise too close to tell if one is within that margin. Signs are counted likewise. A percentage is null where the mean size is within the margin. Agreement between methods doesn't show that they're right.", "quantities": [{"quantity": "the free-energy barrier at 25 °C, in kJ/mol, as the largest rise from the separate reactants, their complex or an intermediate", "methods_and_checks": ["Each cluster is a free molecule, whose name gives the bond that breaks after a dash, or as atoms 1 and 2 of its SMILES, and one step's rate isn't a film's etch rate. The functionals' values are def2-TZVPD single points by PySCF 2.15.1, in SMD water unless another continuum is named, on B3LYP-D4's structures, which a learned potential proposed, and with B3LYP-D4's vibrations. Any CCSD(T) is Psi4 1.11's DLPNO, with MP2's correction to the basis limit and ωB97M-V's solvation. The separate reactants are the cluster alone, and the etchant with its waters, each at 1 mol/L but for water, which is pure. Every method's barrier is along the path whose top is the lowest found by ωB97M-V, though it may start from a minimum beside that path, and every method's highest free energy is on that same path, which needn't be the lowest by the other methods. These calculations missed their check against measurements. ωB97M-V's barriers are 13 kJ/mol (17%) off on average for molecules in water, and order 49 of 53 clearly different pairs rightly, but its differences are about as far off as the measured ones are large. Against films' etch rates it's 27 kJ/mol (30%) off for Si, Ge and their compounds, and 44 (54%) too low for metals' oxides. It orders only 24 of 35 clear pairs of films rightly, and wrongly makes nitride faster than silica in dilute HF, and Ge slower than Si in H₂O₂."], "members": [{"member": "SiH₂(SiH₃)–SiH₃", "note": "Direct.", "ωB97M-V": 149.9, "PBE0-D3(BJ)": 145.7, "r²SCAN-D4": 147.5, "LC-ωPBE-D3(BJ)": 157.4, "CCSD(T)": 164.0, "ωB97M-V in C-PCM": 151.6}, {"member": "Si(SiH₃)(OH)₂–SiH₃", "note": "Associative.", "ωB97M-V": 89.8, "PBE0-D3(BJ)": 88.8, "r²SCAN-D4": 89.6, "LC-ωPBE-D3(BJ)": 103.9, "CCSD(T)": 101.3, "ωB97M-V in C-PCM": 93.5}], "agreement": {"margin": 4.0, "all methods": {"on_each_member's_sign": {"agree": 2, "disagree": 0}, "on_each_pair's_order": {"agree": 1, "disagree": 0}}, "PBE0-D3(BJ) against ωB97M-V": {"on_each_member's_sign": {"agree": 2, "disagree": 0}, "on_each_pair's_order": {"agree": 1, "disagree": 0}, "mean_difference": -2.6, "mean_absolute_difference_as_percent_of_the_mean_size": 2.2, "mean_absolute_difference_in_changes_between_members_as_percent_of_their_mean_size": 5.3}, "r²SCAN-D4 against ωB97M-V": {"on_each_member's_sign": {"agree": 2, "disagree": 0}, "on_each_pair's_order": {"agree": 1, "disagree": 0}, "mean_difference": -1.3, "mean_absolute_difference_as_percent_of_the_mean_size": 1.1, "mean_absolute_difference_in_changes_between_members_as_percent_of_their_mean_size": 3.7}, "LC-ωPBE-D3(BJ) against ωB97M-V": {"on_each_member's_sign": {"agree": 2, "disagree": 0}, "on_each_pair's_order": {"agree": 1, "disagree": 0}, "mean_difference": 10.8, "mean_absolute_difference_as_percent_of_the_mean_size": 9.0, "mean_absolute_difference_in_changes_between_members_as_percent_of_their_mean_size": 11.0}, "CCSD(T) against ωB97M-V": {"on_each_member's_sign": {"agree": 2, "disagree": 0}, "on_each_pair's_order": {"agree": 1, "disagree": 0}, "mean_difference": 12.8, "mean_absolute_difference_as_percent_of_the_mean_size": 10.7, "mean_absolute_difference_in_changes_between_members_as_percent_of_their_mean_size": 4.3}, "ωB97M-V in C-PCM against ωB97M-V": {"on_each_member's_sign": {"agree": 2, "disagree": 0}, "on_each_pair's_order": {"agree": 1, "disagree": 0}, "mean_difference": 2.7, "mean_absolute_difference_as_percent_of_the_mean_size": 2.3, "mean_absolute_difference_in_changes_between_members_as_percent_of_their_mean_size": 3.3}}}, {"quantity": "the path's highest free energy above the separate reactants at 25 °C, in kJ/mol", "methods_and_checks": ["Each cluster is a free molecule, whose name gives the bond that breaks after a dash, or as atoms 1 and 2 of its SMILES, and one step's rate isn't a film's etch rate. The functionals' values are def2-TZVPD single points by PySCF 2.15.1, in SMD water unless another continuum is named, on B3LYP-D4's structures, which a learned potential proposed, and with B3LYP-D4's vibrations. Any CCSD(T) is Psi4 1.11's DLPNO, with MP2's correction to the basis limit and ωB97M-V's solvation. The separate reactants are the cluster alone, and the etchant with its waters, each at 1 mol/L but for water, which is pure. Every method's barrier is along the path whose top is the lowest found by ωB97M-V, though it may start from a minimum beside that path, and every method's highest free energy is on that same path, which needn't be the lowest by the other methods. These calculations missed their check against measurements. ωB97M-V's barriers are 13 kJ/mol (17%) off on average for molecules in water, and order 49 of 53 clearly different pairs rightly, but its differences are about as far off as the measured ones are large. Against films' etch rates it's 27 kJ/mol (30%) off for Si, Ge and their compounds, and 44 (54%) too low for metals' oxides. It orders only 24 of 35 clear pairs of films rightly, and wrongly makes nitride faster than silica in dilute HF, and Ge slower than Si in H₂O₂."], "members": [{"member": "SiH₂(SiH₃)–SiH₃", "ωB97M-V": 149.9, "PBE0-D3(BJ)": 145.7, "r²SCAN-D4": 147.5, "LC-ωPBE-D3(BJ)": 157.4, "CCSD(T)": 164.0, "ωB97M-V in C-PCM": 151.6}, {"member": "Si(SiH₃)(OH)₂–SiH₃", "ωB97M-V": 89.8, "PBE0-D3(BJ)": 88.8, "r²SCAN-D4": 89.6, "LC-ωPBE-D3(BJ)": 103.9, "CCSD(T)": 101.3, "ωB97M-V in C-PCM": 93.5}], "agreement": {"margin": 4.0, "all methods": {"on_each_member's_sign": {"agree": 2, "disagree": 0}, "on_each_pair's_order": {"agree": 1, "disagree": 0}}, "PBE0-D3(BJ) against ωB97M-V": {"on_each_member's_sign": {"agree": 2, "disagree": 0}, "on_each_pair's_order": {"agree": 1, "disagree": 0}, "mean_difference": -2.6, "mean_absolute_difference_as_percent_of_the_mean_size": 2.2, "mean_absolute_difference_in_changes_between_members_as_percent_of_their_mean_size": 5.3}, "r²SCAN-D4 against ωB97M-V": {"on_each_member's_sign": {"agree": 2, "disagree": 0}, "on_each_pair's_order": {"agree": 1, "disagree": 0}, "mean_difference": -1.3, "mean_absolute_difference_as_percent_of_the_mean_size": 1.1, "mean_absolute_difference_in_changes_between_members_as_percent_of_their_mean_size": 3.7}, "LC-ωPBE-D3(BJ) against ωB97M-V": {"on_each_member's_sign": {"agree": 2, "disagree": 0}, "on_each_pair's_order": {"agree": 1, "disagree": 0}, "mean_difference": 10.8, "mean_absolute_difference_as_percent_of_the_mean_size": 9.0, "mean_absolute_difference_in_changes_between_members_as_percent_of_their_mean_size": 11.0}, "CCSD(T) against ωB97M-V": {"on_each_member's_sign": {"agree": 2, "disagree": 0}, "on_each_pair's_order": {"agree": 1, "disagree": 0}, "mean_difference": 12.8, "mean_absolute_difference_as_percent_of_the_mean_size": 10.7, "mean_absolute_difference_in_changes_between_members_as_percent_of_their_mean_size": 4.3}, "ωB97M-V in C-PCM against ωB97M-V": {"on_each_member's_sign": {"agree": 2, "disagree": 0}, "on_each_pair's_order": {"agree": 1, "disagree": 0}, "mean_difference": 2.7, "mean_absolute_difference_as_percent_of_the_mean_size": 2.3, "mean_absolute_difference_in_changes_between_members_as_percent_of_their_mean_size": 3.3}}}, {"quantity": "the free energy of the whole reaction with the neutral reagent, between separate molecules with no explicit water at 25 °C, in kJ/mol", "methods_and_checks": ["Each cluster is a free molecule, whose name gives the bond that breaks after a dash, or as atoms 1 and 2 of its SMILES, and one step's rate isn't a film's etch rate. The functionals' values are def2-TZVPD single points by PySCF 2.15.1, in SMD water unless another continuum is named, on B3LYP-D4's structures, which a learned potential proposed, and with B3LYP-D4's vibrations. Any CCSD(T) is Psi4 1.11's DLPNO, with MP2's correction to the basis limit and ωB97M-V's solvation. The separate reactants are the cluster alone, and the etchant with its waters, each at 1 mol/L but for water, which is pure.", "Against eight measured equilibria, ωB97M-V's net reactions are 28 kJ/mol (109%) too favourable for the four in which HF replaces a borate's OH, and 6 (47%) off on average for the rest."], "members": [{"member": "SiH₂(SiH₃)–SiH₃", "ωB97M-V": -33.5, "PBE0-D3(BJ)": -15.9, "r²SCAN-D4": -24.5, "LC-ωPBE-D3(BJ)": -22.4, "CCSD(T)": -27.5, "ωB97M-V in C-PCM": -32.5}, {"member": "Si(SiH₃)(OH)₂–SiH₃", "ωB97M-V": -82.3, "PBE0-D3(BJ)": -64.5, "r²SCAN-D4": -75.5, "LC-ωPBE-D3(BJ)": -70.8, "CCSD(T)": -77.5, "ωB97M-V in C-PCM": -81.0}], "agreement": {"margin": 4.0, "all methods": {"on_each_member's_sign": {"agree": 2, "disagree": 0}, "on_each_pair's_order": {"agree": 1, "disagree": 0}}, "PBE0-D3(BJ) against ωB97M-V": {"on_each_member's_sign": {"agree": 2, "disagree": 0}, "on_each_pair's_order": {"agree": 1, "disagree": 0}, "mean_difference": 17.7, "mean_absolute_difference_as_percent_of_the_mean_size": 30.6, "mean_absolute_difference_in_changes_between_members_as_percent_of_their_mean_size": 0.4}, "r²SCAN-D4 against ωB97M-V": {"on_each_member's_sign": {"agree": 2, "disagree": 0}, "on_each_pair's_order": {"agree": 1, "disagree": 0}, "mean_difference": 7.9, "mean_absolute_difference_as_percent_of_the_mean_size": 13.6, "mean_absolute_difference_in_changes_between_members_as_percent_of_their_mean_size": 4.5}, "LC-ωPBE-D3(BJ) against ωB97M-V": {"on_each_member's_sign": {"agree": 2, "disagree": 0}, "on_each_pair's_order": {"agree": 1, "disagree": 0}, "mean_difference": 11.3, "mean_absolute_difference_as_percent_of_the_mean_size": 19.5, "mean_absolute_difference_in_changes_between_members_as_percent_of_their_mean_size": 0.8}, "CCSD(T) against ωB97M-V": {"on_each_member's_sign": {"agree": 2, "disagree": 0}, "on_each_pair's_order": {"agree": 1, "disagree": 0}, "mean_difference": 5.4, "mean_absolute_difference_as_percent_of_the_mean_size": 9.3, "mean_absolute_difference_in_changes_between_members_as_percent_of_their_mean_size": 2.5}, "ωB97M-V in C-PCM against ωB97M-V": {"on_each_member's_sign": {"agree": 2, "disagree": 0}, "on_each_pair's_order": {"agree": 1, "disagree": 0}, "mean_difference": 1.15, "mean_absolute_difference_as_percent_of_the_mean_size": 2.0, "mean_absolute_difference_in_changes_between_members_as_percent_of_their_mean_size": 0.6}}}]}